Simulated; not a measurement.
{"series": "Capture at the (0/-1) level of S_O in wurtzite ZnO, alone and with a neighbouring defect", "what_changes": "the neighbour", "about": "These values are gathered from the members' own records, and the series may have further members that aren't given here. A pair of members is compared in the methods that have both. The methods disagree on it if two put it in opposite orders, each by more than any stated margin, and it's otherwise too close to tell if one is within that margin. Signs are counted likewise. A percentage is null where the mean size is within the margin. Agreement between methods doesn't show that they're right.", "quantities": [{"quantity": "the level above the valence band, in eV", "methods_and_checks": ["DFT, in supercells of 120 to 224 sites, with the screened hybrid HSE06, r²SCAN with 1/ε∞ of exact exchange (DD-r²SCAN), the middle-range hybrid HISS and plain r²SCAN. Each has its own band edges and its own curves, along the line between the two charges' minima. A small v is a vacancy. HSE06's levels passed their lab check, missing 55 measured ones, mostly in Si, Ge and GaN, by 0.13 eV on average (10% of the gap), while HISS's and r²SCAN's failed it. HSE06's differences within a host missed by 0.14 eV, nearly their own mean size, its only three in oxides were about 0.4 eV too shallow, and no gate oxide or silicon nitride was checked."], "members": [{"member": "S_O–v_Zn", "note": "-1 is never the stable charge. Its own record has further notes. In S_O–v_Zn(0), S has left its site.", "HSE06": 1.89, "DD-r²SCAN": 2.14, "HISS": 2.37, "r²SCAN": 0.53}, {"member": "Li_Zn–S_O", "note": "0 is never the stable charge.", "HSE06": 0.74, "DD-r²SCAN": 1.15, "HISS": 1.17, "r²SCAN": 0.22}, {"member": "N_O–S_O", "HSE06": 1.64, "DD-r²SCAN": 2.17, "HISS": 2.2, "r²SCAN": 0.87}, {"member": "Na_Zn–S_O", "note": "0 is never the stable charge. Its own record has further notes.", "HSE06": 0.68, "DD-r²SCAN": 1.1, "HISS": 1.13}], "agreement": {"margin": 0.03, "all methods": {"on_each_member's_sign": {"agree": 4, "disagree": 0}, "on_each_pair's_order": {"agree": 5, "disagree": 1}}, "DD-r²SCAN against HSE06": {"on_each_member's_sign": {"agree": 4, "disagree": 0}, "on_each_pair's_order": {"agree": 5, "disagree": 0, "too_close_to_tell": 1}, "mean_difference": 0.403, "mean_absolute_difference_as_percent_of_the_mean_size": 32.5, "mean_absolute_difference_in_changes_between_members_as_percent_of_their_mean_size": 18.8}, "HISS against HSE06": {"on_each_member's_sign": {"agree": 4, "disagree": 0}, "on_each_pair's_order": {"agree": 6, "disagree": 0}, "mean_difference": 0.48, "mean_absolute_difference_as_percent_of_the_mean_size": 38.8, "mean_absolute_difference_in_changes_between_members_as_percent_of_their_mean_size": 9.3}, "r²SCAN against HSE06": {"on_each_member's_sign": {"agree": 3, "disagree": 0}, "on_each_pair's_order": {"agree": 2, "disagree": 1}, "mean_difference": -0.883, "mean_absolute_difference_as_percent_of_the_mean_size": 62.1, "mean_absolute_difference_in_changes_between_members_as_percent_of_their_mean_size": 73.0}}}, {"quantity": "the mean of the two charges' relaxation energies, in eV", "methods_and_checks": ["DFT, in supercells of 120 to 224 sites, with the screened hybrid HSE06, r²SCAN with 1/ε∞ of exact exchange (DD-r²SCAN), the middle-range hybrid HISS and plain r²SCAN. Each has its own band edges and its own curves, along the line between the two charges' minima. A small v is a vacancy. These missed their lab check: 20 in HSE06, mostly in GaN, were too large by 0.17 eV on average (53% of their mean), as an offset and not a factor, though changes within a host were good to 28%."], "members": [{"member": "S_O–v_Zn", "note": "-1 is never the stable charge. Its own record has further notes. In S_O–v_Zn(0), S has left its site. HSE06's, DD-r²SCAN's, HISS's and r²SCAN's rest on an extended curve.", "HSE06": 1.98, "DD-r²SCAN": 2.19, "HISS": 2.55, "r²SCAN": 1.39}, {"member": "Li_Zn–S_O", "note": "0 is never the stable charge. r²SCAN's rests on an extended curve.", "HSE06": 0.57, "DD-r²SCAN": 0.66, "r²SCAN": 0.26}, {"member": "N_O–S_O", "HSE06": 0.7, "DD-r²SCAN": 0.76, "HISS": 0.82}, {"member": "Na_Zn–S_O", "note": "0 is never the stable charge. Its own record has further notes.", "HSE06": 0.55, "DD-r²SCAN": 0.63, "HISS": 0.72}]}, {"quantity": "the classical barrier to capturing an electron, in eV, where the level is in the gap and the curves give one under 2.5", "methods_and_checks": ["DFT, in supercells of 120 to 224 sites, with the screened hybrid HSE06, r²SCAN with 1/ε∞ of exact exchange (DD-r²SCAN), the middle-range hybrid HISS and plain r²SCAN. Each has its own band edges and its own curves, along the line between the two charges' minima. A small v is a vacancy. These missed their lab check: half of 16 in HSE06 were 0.12 to 2.3 eV where the measured activation energy is under 0.09, so a high one doesn't show that the real capture is slow."], "members": [{"member": "S_O–v_Zn", "note": "-1 is never the stable charge. Its own record has further notes. In S_O–v_Zn(0), S has left its site."}, {"member": "Li_Zn–S_O", "note": "0 is never the stable charge. r²SCAN's rests on an extended curve."}, {"member": "N_O–S_O", "HSE06": 0.01, "DD-r²SCAN": 0.04, "HISS": 0.05, "r²SCAN": 0.01}, {"member": "Na_Zn–S_O", "note": "0 is never the stable charge. Its own record has further notes."}]}, {"quantity": "the classical barrier to capturing a hole, in eV, where the level is in the gap and the curves give one under 2.5", "methods_and_checks": ["DFT, in supercells of 120 to 224 sites, with the screened hybrid HSE06, r²SCAN with 1/ε∞ of exact exchange (DD-r²SCAN), the middle-range hybrid HISS and plain r²SCAN. Each has its own band edges and its own curves, along the line between the two charges' minima. A small v is a vacancy. These missed their lab check: half of 16 in HSE06 were 0.12 to 2.3 eV where the measured activation energy is under 0.09, so a high one doesn't show that the real capture is slow."], "members": [{"member": "S_O–v_Zn", "note": "-1 is never the stable charge. Its own record has further notes. In S_O–v_Zn(0), S has left its site. r²SCAN's rests on an extended curve.", "HSE06": 0.0, "DD-r²SCAN": 0.03, "HISS": 0.03, "r²SCAN": 0.01}, {"member": "Li_Zn–S_O", "note": "0 is never the stable charge. HSE06's, DD-r²SCAN's, HISS's and r²SCAN's rest on an extended curve.", "HSE06": 0.04, "HISS": 0.09, "r²SCAN": 0.0}, {"member": "N_O–S_O", "note": "HSE06's, DD-r²SCAN's and r²SCAN's rest on an extended curve.", "r²SCAN": 0.08}, {"member": "Na_Zn–S_O", "note": "0 is never the stable charge. Its own record has further notes. HSE06's, DD-r²SCAN's and HISS's rest on an extended curve.", "HSE06": 0.03, "HISS": 0.09}]}]}